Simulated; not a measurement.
{"material": "amorphous B₅₀C₅₀ at 2.099 g/cm³", "nominal_atomic_percent": {"B": 50.0, "C": 50.0}, "how_its_cells_were_made": "Learned potentials (NEPs) cooled 6 melts of about 100 atoms (starting temperature 3000 to 3700 K) at 6.6 to 32 K/ps, at the stated density. Of several coolings of each, the amorphous one of lowest energy was annealed by the learned potential PET-MAD. The amorphous ones were 6 from NEP89. VASP, in r²SCAN+rVV10 without spin, then relaxed each glass's atoms at 0 K. Springs hindered gas molecules from forming while it was hot. The density is an input. So fast a quench leaves far more dangling bonds than a real film has, and the composition may really crystallise or unmix.", "cell": "Number 5 of 6. One cell's values scatter about the glass's.", "atoms_in_the_cell": {"B": 50, "C": 50}, "structure": {"method": "A learned potential's quench, last relaxed in r²SCAN+rVV10 by our DFT code.", "cubic_cell_side_angstrom": 9.665, "positions_angstrom": {"B": [[5.18, 4.28, 4.75], [7.95, 7.45, 8.04], [4.0, 1.19, 9.66], [3.02, 4.06, 3.25], [3.38, 8.69, 9.42], [1.67, 0.87, 0.79], [6.08, 9.26, 2.24], [7.65, 7.49, 4.67], [5.91, 2.26, 6.42], [0.37, 8.44, 5.85], [2.09, 6.44, 0.94], [2.33, 7.2, 2.48], [6.98, 5.4, 9.66], [2.07, 1.49, 3.17], [7.85, 0.56, 1.19], [0.21, 6.91, 3.94], [2.52, 9.64, 5.13], [9.04, 1.49, 9.33], [7.25, 5.26, 5.0], [5.52, 6.84, 6.22], [4.54, 6.23, 9.35], [0.9, 7.72, 8.72], [6.43, 8.18, 5.54], [1.11, 0.02, 8.12], [1.73, 2.14, 6.58], [9.04, 6.46, 0.94], [6.1, 6.66, 3.03], [6.33, 1.16, 8.48], [3.64, 0.24, 2.39], [6.11, 4.72, 7.3], [1.25, 5.91, 3.26], [4.17, 8.73, 4.02], [6.65, 9.5, 6.63], [5.92, 8.35, 0.65], [9.53, 5.83, 8.96], [0.25, 3.89, 2.2], [2.72, 8.06, 6.87], [5.22, 7.85, 7.84], [6.05, 2.73, 0.21], [3.7, 2.15, 4.99], [9.01, 3.71, 7.43], [8.7, 6.16, 2.72], [1.55, 8.69, 2.8], [8.23, 0.34, 7.09], [5.27, 1.53, 3.99], [1.57, 3.32, 4.23], [1.48, 3.78, 8.66], [8.1, 7.77, 1.73], [4.02, 1.25, 7.23], [2.02, 7.28, 4.19]], "C": [[9.12, 7.74, 4.9], [0.41, 9.51, 2.13], [5.18, 3.76, 9.16], [7.39, 6.19, 3.74], [6.62, 7.78, 7.19], [4.75, 7.85, 9.35], [5.64, 5.15, 8.89], [4.58, 6.25, 3.39], [3.12, 0.25, 0.89], [8.85, 4.9, 1.72], [0.92, 1.22, 9.13], [6.37, 0.21, 0.8], [5.54, 1.28, 0.18], [7.39, 3.1, 0.86], [2.82, 4.42, 9.18], [3.85, 3.45, 8.87], [6.69, 3.31, 7.27], [8.39, 2.07, 1.19], [4.31, 4.88, 3.64], [3.16, 5.66, 0.11], [2.94, 2.59, 3.74], [9.34, 8.13, 7.83], [2.24, 8.54, 8.31], [7.9, 1.35, 8.27], [4.87, 8.31, 5.44], [9.43, 3.76, 5.79], [1.89, 8.22, 5.55], [4.23, 7.85, 6.65], [5.29, 2.64, 5.02], [8.44, 4.44, 5.36], [5.04, 0.29, 3.18], [0.77, 6.77, 0.26], [8.82, 9.16, 1.65], [7.64, 4.44, 1.05], [9.58, 2.39, 1.91], [0.19, 4.51, 8.33], [2.53, 0.01, 3.55], [7.87, 2.71, 7.68], [6.48, 7.76, 2.0], [5.85, 5.32, 5.88], [8.01, 6.47, 9.27], [9.64, 9.4, 7.07], [3.64, 7.31, 3.38], [0.85, 1.32, 2.18], [1.49, 4.42, 3.06], [3.0, 1.22, 6.03], [5.57, 0.92, 7.17], [1.82, 2.26, 8.22], [0.95, 3.0, 5.57], [3.36, 2.07, 8.49]]}}, "density": {"method": "It's an input.", "g_per_cm3": 2.1}, "pressure": {"method": "The static pressure at that density, in r²SCAN+rVV10 by our DFT code.", "known_error": "It was within 1.5 GPa of VASP's in 19 films. It depends on the quench, and isn't a prediction of a deposited film's stress.", "gpa": -1.8}, "thermal_conductivity": {"method": "Calculated by the harmonic theory of Allen and Feldman, in r²SCAN+rVV10 without spin, by our plane-wave PAW DFT code. That relaxed the cell's atoms again at its volume, to 0.003 eV/Å, and found its force constants by perturbation theory, at 500 eV and the k-point (¼, ¼, ¼). They were interpolated to 4×4×4 wavevectors. The long-ranged forces of the Born charges are left out in this cell, where the filled and empty levels at that k-point, which may be a defect's, lie within 0.5 eV, and the levels there are smeared by 0.05 eV. A mode's diffusivity sums its couplings to the others by the heat flux, and we gave that sum's delta function a Gaussian's standard deviation of 2.3 meV, which is four spacings of the lower half of the modes. The modes have Bose–Einstein statistics, and the structure is frozen at every temperature. Anharmonicity, the long free paths of sound waves, any electrons' heat and a film's interfaces are left out.", "known_error": "It failed its check, and can read far too low. For 17 films of silicon nitride, silicon and carbon at room temperature, it gave a median 0.7 of the measured value, and 0.4 to 1.0 for eight in ten. It told them apart no better than one constant does. Hydrogenated silicon came out at a third of the measured value, and a bulk diamond-like carbon at under a tenth. Three carbon films read 0.8 to 1.5 at room temperature, and 0.4 to 0.9 at 100 K.", "cautions": ["Some of these results are doubtful; see the notes after them."], "at_300_k_w_per_m_k": 1.64, "along_x_y_and_z_at_300_k_w_per_m_k": [2.17, 1.53, 1.24], "by_temperature_w_per_m_k": {"100 K": 0.436, "150 K": 0.786, "200 K": 1.12, "250 K": 1.41, "300 K": 1.64, "400 K": 1.98, "500 K": 2.19, "600 K": 2.33}, "notes_on_the_results": {"cautions": ["In this cell, halving or doubling the Gaussian changes the value at 100 K by 17%."]}}, "run_times": ["r²SCAN+rVV10 relaxation, perturbation theory and Allen–Feldman sums in our DFT code (100 atoms): 335 s on 16 vCPUs (AMD EPYC)."]}